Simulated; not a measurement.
{"formula": "Ba3ScRu2O9", "space_group": "P-3m1", "property": "magnetic ground state among collinear orders", "method": {"name": "r²SCAN", "program": "dft", "known_error": "On oxides and halides that come out as metals without a U in our tests, it told rightly whether a magnet has a net moment or is an antiferromagnet in 25 of 44, and gave moments to 32 of 38 that have no magnetic order. Its competing phases and elements may have used any of our builds. Put on one zero, their energies agreed within 0.13 meV per atom in nine of ten, but about one magnetic run in fifty ended in another state."}, "notes": ["The moments are spins alone, and a site's is that within a sphere whose radius is about 0.4 of its atom's shortest bond. That holds only a third to three quarters of a 4d or 5d ion's spin.", "A label such as O1 counts that element's sites, in the structure's order.", "Without a U, r²SCAN can turn an insulating oxide or halide with moments into a metal.", "r²SCAN can give a metal moments that are too large, or that the real one lacks, and can choose the wrong order."], "caution": "Some of these results are doubtful; see the notes after them.", "values": {"magnetic_order": "antiferromagnetic", "kind_of_order_is_decided_in_this_method": false, "net_moment_μB_per_formula_unit": 0.0, "site_moments_μB": {"Ru": [1.29, -1.29], "O1": [0.22, -0.22], "O2": [0.11, -0.11]}, "list_of_orders": [{"order": "parallel spins", "energy_meV_per_magnetic_atom": 0}, {"order": "the ground state's order (spins opposed in none of the Ru–Ru pairs at 4.05 Å and 1/3 at 5.73 Å)", "energy_meV_per_magnetic_atom": 8.6}, {"order": "spins opposed in 1/6 of the Ru–Ru pairs at 4.05 Å and 1/3 at 5.73 Å", "energy_meV_per_magnetic_atom": 16.5}, {"order": "spins opposed in 1/3 of the Ru–Ru pairs at 4.05 Å and 5/9 at 5.73 Å", "energy_meV_per_magnetic_atom": 32}, {"order": "spins opposed in all of the Ru–Ru pairs at 4.05 Å and none at 5.73 Å", "energy_meV_per_magnetic_atom": 71}]}, "structure": {"cell": {"a": 5.727, "c": 7.021}, "sites": [["Ba", "1a", 0, 0, 0], ["Ba", "2d", "1/3", "2/3", 0.3311], ["Sc", "1b", 0, 0, 0.5], ["Ru", "2d", "1/3", "2/3", 0.833], ["O", "3e", 0.5, 0, 0], ["O", "6i", 0.1723, 0.8277, 0.6737]], "relaxed_in": "r²SCAN", "starting_structure": "a calculated one from the Alexandria database"}, "ground_state": {"method": "r²SCAN", "program": "dft", "energy_above_hull_meV_per_atom": 6}, "notes_on_the_results": {"notes": ["By their coarse meshes of k-points, the list's energies can be several meV off.", "The magnetic order is undecided, since the lowest states are too close to rank with confidence. One of them has a net moment of 5.0 μB per formula unit, and the values are for another. Spins are parallel out to 4.05 Å, and opposed in 1/3 of the Ru–Ru pairs at 5.73 Å and in 2/5 at 7.02 Å. The spins form (001) layers 2.3 to 4.7 Å apart, two up and two down. The pairs that O bridges at over 140° are Ru–O–Ru at 4.05 Å (180°), all parallel.", "This is the lowest state found from ten collinear starts. The list's distances and energies, per Ru, are from rougher runs with fewer k-points, on the structure relaxed from parallel spins. With the full k-points, and relaxed only where that promised a gain, this state lies 3.4 meV per Ru below parallel spins. Relaxing this order promised next to no gain, so its structure is the one to which the parallel start relaxed. The list leaves out further states, from +39 up.", "The Ru ions lie on a symmetry axis and, by a rough count from the net moment, may have their d level partly filled, and no run started from a Jahn–Teller distortion that alternates from ion to ion. So r²SCAN could have missed a gap that needs such a distortion, or an order of the orbitals or charges.", "The ground state leaves out spin–orbit coupling, which is strong on Ru, and can change or remove the moments, and with them the order and any gap."]}}